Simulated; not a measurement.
{"formula": "LaZnFeTiO6", "space_group": "Pc", "property": "Bader charges", "method": {"name": "r²SCAN+U (U = 2.5 eV on Fe and 1.4 eV on Ti), with Bader's analysis of the density", "program": "our DFT code", "known_error": "In our tests on over 100 crystals, our DFT code's and VASP's mean charges of an element differed by 0.01 e in the median, and by about 0.3 e at most, in perchlorates, where our DFT code's match a calculation with all the electrons."}, "notes": ["Sites are numbered by element in the order of the structure's list, and are given only where an element's atoms differ by 0.05 e or more.", "A Bader charge is not an oxidation state: in a salt it's usually smaller, and in an alloy it also counts how the atoms share the space.", "Our own script averages the atoms' charges, and gives any maximum of the density on a bond between two like atoms of a non-metal or metalloid to those atoms.", "The remaining notes are on the crystal's structure and ground state.", "In our tests on oxides, the gap in r²SCAN with a U missed measured ones by 0.5 eV on average, and was about as often too wide as too narrow.", "r²SCAN+U can choose the wrong magnetic order, or give one to a crystal that really has none."], "structure": {"cell": {"a": 5.349, "b": 6.135, "c": 9.103, "beta": 125.83}, "sites": [["La", "2a", 0, 0.1555, 0], ["Zn", "2a", 0.4987, 0.1451, 0.5007], ["Fe", "2a", 0.2414, 0.3099, 0.7408], ["Ti", "2a", 0.7511, 0.3116, 0.257], ["O", "2a", 0.062, 0.103, 0.3028], ["O", "2a", 0.3726, 0.4262, 0.2063], ["O", "2a", 0.4665, 0.0941, 0.7006], ["O", "2a", 0.533, 0.2306, 0.0038], ["O", "2a", 0.8448, 0.2255, 0.498], ["O", "2a", 0.95, 0.4395, 0.7909]], "relaxed_in": "r²SCAN+U (U = 2.5 eV on Fe and 1.4 eV on Ti)", "starting_structure": "a calculated one from the Alexandria database"}, "values": {"mean_charges_e": {"La": 2.17, "Zn": 1.31, "Fe": 1.89, "Ti": 2.33, "O": -1.28}, "charges_of_unlike_sites_e": {"O1": -1.3, "O2": -1.27, "O3": -1.31, "O4": -1.3, "O5": -1.29, "O6": -1.23}, "mean_basin_volumes_Å3": {"La": 17.0, "Zn": 10.8, "Fe": 8.3, "Ti": 7.3, "O": 12.9}}, "ground_state": {"method": "r²SCAN+U", "program": "our DFT code", "energy_above_hull_meV_per_atom": 89, "magnetic_order": "antiferromagnetic"}, "run_times": {"this_property": ["Our DFT code, r²SCAN+U single point with Bader charges (20 atoms, 144 k-points, spin-polarised): 74 s on 16 vCPUs (AMD EPYC)."]}}